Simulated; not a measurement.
{"formula": "C5H4O3N2", "space_group": "Cmc2_1", "property": "spin–orbit splittings at the band edges", "method": {"name": "r²SCAN with spin–orbit coupling", "program": "dft", "known_error": "In our tests on 11 semiconductors with no atom heavier than tellurium, r²SCAN's split-off energies were typically 5% under the measured ones (in Carrier and Wei, arXiv:cond-mat/0403409), while its gaps are usually too narrow, and its spin splittings have had only one test against measurement (Sakano et al., arXiv:1205.3005)."}, "notes": ["The bands, and so the gap, were made self-consistent with spin–orbit coupling, with no atom moved.", "Coordinates of k are in the reciprocal axes of the conventional cell.", "The remaining notes are on the crystal's structure and ground state.", "In a crystal of molecules, the gap in r²SCAN+rVV10 was typically 35 to 45% narrower than by G₀W₀ in our tests."], "structure": {"cell": {"a": 5.944, "b": 6.685, "c": 12.71}, "sites": [["C", "4a", 0, 0.0682, 0], ["C", "4a", 0, 0.1122, 0.1864], ["C", "4a", 0, 0.3178, 0.1784], ["C", "4a", 0, 0.4073, 0.0742], ["C", "4a", 0, 0.432, 0.2747], ["H", "4a", 0, 0.039, 0.2627], ["H", "4a", 0, 0.1607, 0.6086], ["H", "4a", 0, 0.3248, 0.9156], ["H", "4a", 0, 0.3413, 0.3472], ["O", "4a", 0, 0.0408, 0.4234], ["O", "4a", 0, 0.3837, 0.7804], ["O", "4a", 0, 0.4127, 0.5537], ["N", "4a", 0, 0.0069, 0.6022], ["N", "4a", 0, 0.2718, 0.9924]], "relaxed_in": "r²SCAN+rVV10", "starting_structure": "a measured one from the Crystallography Open Database"}, "values": {"r²SCAN_gap_without_the_coupling_eV": 3.19, "r²SCAN_gap_with_the_coupling_eV": 3.19, "valence_top_at": "near k = (0.48, 0.51, 0)", "conduction_bottom_at": "Γ", "valence_spin_splitting_meV": 0, "valence_spin_splitting_coefficient_α_eV_Å": "under 0.05", "conduction_spin_splitting_meV": 0, "conduction_spin_splitting_coefficient_α_eV_Å": "under 0.05"}, "ground_state": {"method": "r²SCAN+rVV10", "program": "dft", "energy_above_hull_meV_per_atom": 159, "magnetic_order": "none"}, "notes_on_the_results": {"notes": ["Without the coupling, neither edge is a threefold level that lies clear of the other bands, so no split-off energy is given.", "Spins at the valence edge: the band's two branches lie within 1 meV of each other. Near the zone-boundary point k = (0.5, 0.5, 0) they have no splitting that is linear in k, or one with a coefficient under 0.05 eV Å.", "Spins at the conduction edge: the band's two branches lie within 1 meV of each other. Near Γ they have no splitting that is linear in k, or one with a coefficient under 0.05 eV Å.", "The remaining notes are on the crystal's structure and ground state.", "Its volume ends 7% smaller than in the measured structure from which it began. The calculation leaves out thermal and zero-point expansion."]}, "run_times": {"this_property": ["r²SCAN single point (28 atoms, 48 k-points): 16 s on 4 vCPUs (Intel Xeon).", "r²SCAN single point (28 atoms, 216 k-points): 9 s on 16 vCPUs (AMD EPYC).", "r²SCAN single point with band energies, 2 runs (28 atoms, 48 k-points): 7 s (bands at 26 k-points) and 10 s (bands at 69 k-points) on 16 vCPUs (AMD EPYC).", "r²SCAN single point with band energies (28 atoms, 48 k-points, bands at 17 k-points): 18 s on 4 vCPUs (AMD EPYC).", "r²SCAN+SOC single point with band energies (28 atoms, 48 k-points, with a search for the band edges over many further k-points): 41 s on 16 vCPUs (AMD EPYC).", "Together these used 20 vCPU-minutes."]}}